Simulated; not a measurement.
{"formula": "ThNiAl4Si2", "space_group": "P4/mmm", "property": "electric field gradients and quadrupole couplings", "method": {"name": "r²SCAN", "program": "our DFT code", "known_error": "In our tests on 74 crystals, 83 quadrupole couplings of various elements lay typically 10% from the measured ones, and within 25% four times in five, though small ones can be far off."}, "notes": ["The gradients are for atoms at rest. Vzz is the tensor's principal value of largest size. A coupling is the size of eQVzz/h, for the isotope's tabulated quadrupole moment Q (Stone, IAEA, INDC(NDS)-0833, 2021).", "Spin–orbit coupling is left out, which can move the gradients at and beside Th. In our tests it moved some heavy elements' by next to nothing, and Bi's in Bi₂Se₃ by over half.", "The gradient at Ni is less sure than the known error says. In our repeats of gradients over 0.3 × 10²¹ V/m² that passed our other checks, our DFT code's and VASP's sizes differed by over a quarter at 17 of 48 sites of Ni and 12 of 44 of Ir, against 4% of all others.", "We haven't compared a gradient at Th with measurement, so the known error doesn't cover it."], "caution": "Some of these results are doubtful; see the notes after them.", "values": {"sites": {"Th": {"Vzz_1e21_V_per_m2": 21.6, "asymmetry": 0.0, "isotope": "229Th", "quadrupole_coupling_size_MHz": 1621, "highest_NQR_line_MHz": 486}, "Ni": {"Vzz_1e21_V_per_m2": 3.41, "asymmetry": 0.0, "isotope": "61Ni", "quadrupole_coupling_size_MHz": 13.4, "highest_NQR_line_MHz": 6.69}, "Al": {"Vzz_1e21_V_per_m2": -2.14, "asymmetry": 0.86, "Vzz_axis": "at right angles to c", "isotope": "27Al", "quadrupole_coupling_size_MHz": 7.6, "highest_NQR_line_MHz": 2.06}, "Si": {"Vzz_1e21_V_per_m2": 1.95, "asymmetry": 0.0}}}, "structure": {"cell": {"a": 4.053, "c": 8.351}, "sites": [["Th", "1a", 0, 0, 0], ["Ni", "1b", 0, 0, 0.5], ["Al", "4i", 0, 0.5, 0.3417], ["Si", "2h", 0.5, 0.5, 0.1489]], "relaxed_in": "r²SCAN", "starting_structure": "a guess, made by putting other elements into another crystal's structure, and relaxing or resizing it with learned potentials"}, "ground_state": {"method": "r²SCAN", "program": "our DFT code", "energy_above_hull_meV_per_atom": 1, "magnetic_order": "none"}, "notes_on_the_results": {"notes": ["By Löwdin's projections, Al's p orbital along the axis of Vzz holds 0.82 electrons, and the two across it 0.66 each on average. These counts move charge from anions to cations, so they compare only between sites with like neighbours, and to about 0.03 electron. In our tests an imbalance of under 0.2 electron followed the gradient poorly.", "At Th, Ni and Si, a coarser mesh of k-points may change the gradient by up to a quarter, or by 0.04 × 10²¹ V/m² where it is small.", "Where the asymmetry is near 1, Vzz's sign and axis say little."]}, "run_times": {"this_property": ["Our DFT code, r²SCAN single point with electric field gradients (8 atoms, 2,744 k-points): 11 s on 16 vCPUs (Intel Xeon).", "Our DFT code, r²SCAN single point with electric field gradients (8 atoms, 1,280 k-points): 28 s on 4 vCPUs (Intel Xeon).", "Our DFT code, r²SCAN single point (8 atoms, 576 k-points): 17 s on 4 vCPUs (Intel Xeon).", "Together these used 5.9 vCPU-minutes."]}}